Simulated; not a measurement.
{"formula": "TaCoIrAl", "space_group": "F-43m", "property": "orbital make-up of the electronic states", "method": {"name": "r²SCAN, with Löwdin's projections of the states", "program": "our DFT code", "known_error": "In our tests on 61 crystals, our DFT code and VASP agreed within 0.05 eV on a centre and 1 point on a share nine times in ten, but another choice of orbitals often changes a share by 10 to 60% of itself, and typically moves a centre by 0.1 eV, or by 0.3 for an early metal's d and 0.7 for a metal's p."}, "notes": ["Our DFT code projects the states on free atoms' orbitals, made orthogonal by Löwdin's method, and our own script averages over energy, so counts and shares are approximate.", "A shell's centre is the mean energy of the middle 80% of its filled states, over all its element's atoms, and its marks are the means around their 10% and 90% points. Its count includes its share of the bonds, so a formally empty shell has one too.", "Energies are from the valence-band top, and states are counted down to −12 eV, or −17 for Ta 5d and Al 3p. A shell may have gaps between its marks, so its centre is a mean and needn't be a level. Weight in a distant band can pull a mark far out, and the centre too.", "The shares of the highest filled and the lowest empty state are means over any states that are degenerate with them. Those within 0.3 eV can differ, since a flatter band nearby can outweigh that state.", "The rest of the states lies in shells that aren't named, such as most elements' outer s, or in no orbital, as between the atoms. Most metals' empty p shells aren't projected on, so their neighbours' counts and shares take in part of that weight.", "These states are calculated without spin–orbit coupling, which would split Ir 5d and Ta 5d.", "The remaining notes are on the crystal's structure and ground state.", "r²SCAN can choose the wrong magnetic order, or give one to a crystal that really has none."], "caution": "The crystal's structure or ground state is in some doubt; see the notes after the results.", "structure": {"cell": {"a": 6.119}, "sites": [["Ta", "4a", 0, 0, 0], ["Co", "4c", 0.25, 0.25, 0.25], ["Ir", "4d", 0.75, 0.75, 0.75], ["Al", "4b", 0.5, 0.5, 0.5]], "relaxed_in": "r²SCAN", "starting_structure": "a calculated one from the Open Quantum Materials Database"}, "values": {"filled_shells": {"Ta 5d": {"electrons_per_atom": 4.0, "centre_eV": -3.58, "lower_mark_eV": -6.4, "upper_mark_eV": -0.9}, "Co 3d": {"electrons_per_atom": 7.8, "centre_eV": -2.6, "lower_mark_eV": -4.6, "upper_mark_eV": -1.2}, "Ir 5d": {"electrons_per_atom": 8.0, "centre_eV": -4.05, "lower_mark_eV": -5.9, "upper_mark_eV": -1.9}, "Al 3p": {"electrons_per_atom": 2.5, "centre_eV": -4.19, "lower_mark_eV": -7.2, "upper_mark_eV": -1.1}}, "shares_within_0.3_eV_of_the_valence_band_top_percent": {"Ta 5d": 46, "Co 3d": 23, "Ir 5d": 13, "Al 3p": 13, "the rest": 5}, "shares_within_0.3_eV_of_the_conduction_band_bottom_percent": {"Ta 5d": 88, "Ir 5d": 4, "Al 3p": 3, "the rest": 4}, "shares_of_the_highest_filled_state_percent": {"Ta 5d": 56, "Co 3d": 30, "Al 3p": 9, "Ir 5d": 1, "the rest": 4}, "shares_of_the_lowest_empty_state_percent": {"Ta 5d": 97, "the rest": 3}, "other_spins_edge_below_the_valence_band_top_eV": 0.72, "other_spins_edge_above_the_conduction_band_bottom_eV": 0.12, "top_and_bottom_have_opposite_spins": false}, "ground_state": {"method": "r²SCAN", "program": "our DFT code", "energy_above_hull_meV_per_atom": 0, "magnetic_order": "ferromagnetic"}, "notes_on_the_results": {"notes": ["The remaining notes are on the crystal's structure and ground state.", "The gap depends on the magnetic order: on the k-points of the final runs in r²SCAN, an order with opposed spins at +17.6 meV per Co has a gap of about 0.5 eV, where the given order has none.", "Calculated moments can open a gap as narrow as this crystal's in one that is really a metal, as r²SCAN's do in TaSe₂, though a real gap may also be wider."]}, "run_times": {"this_property": ["Our DFT code, r²SCAN single point with density of states (4 atoms, 10×10×10 k-mesh, 16×16×16 k-mesh for the density of states, spin-polarised): 34 s on 4 vCPUs (AMD EPYC)."]}}